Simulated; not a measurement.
{"capacitor": "A film of wurtzite AlN (0001), 8 cation planes thick, at the polar bulk's lattice, between Ti-ended TiB₂(0001) electrodes", "model": "It's a periodic stack at 0 K, which starts as one domain with abrupt, coherent interfaces, though the search may move their outermost anions. One slab of the electrode joins the film's top to the next image's bottom, which shorts the capacitor. The cell's area is 8.3 Å², each plane has 1 of the film's cations, and the electrodes are strained onto it. Unless a change is named, the film starts stoichiometric, in whole bilayers. Polarisation is counted from the flat, layered form's, so it points to the metal-polar face.", "method": "Plane-wave PAW DFT in VASP 6.6.1 at 520 eV, with 16 irreducible k-points, Gaussian smearing of 0.15 eV and no spin. For each face the learned potential PET-MAD proposed structures, from a basin-hopping search of the registry and the outermost atoms' places, at one orientation of the electrode. Where it found several low ones, they were ranked by three DFT steps each, in a film of 6 cation planes whose middle was held as in the bulk. The whole stack's atoms and its third cell vector were then relaxed in r²SCAN+rVV10, with PET-MAD proposing the steps. Every other method is a single point on that structure. A barrier is the distance from the Fermi level to the film's band edge, extrapolated to its outermost cations along the straight line of the electrostatic potential at its middle's atoms, whose slope is the field. In a polar (001) fluorite that line is fitted with a tail from each face, which falls to 31% a plane, so its field is the one that the middle would have without the faces' distortions. r²SCAN+rVV10's edges are those of a crystal that repeats the film's middle, on a Γ-centred mesh and without spin–orbit coupling. Each other method's edges are those, moved by its difference from r²SCAN+rVV10 in the bulk. r²SCAN+rVV10, PBEsol, LDA and RPBE, whose gaps are too small, are each self-consistent in the whole stack, as is TASK, whose gap is wider. The values with HSE06's edges keep r²SCAN+rVV10's potential and Fermi level in the stack. The polarisation is the Berry phase of the crystal that repeats the middle, and the displacement field adds the electrons' response to the film's field, by PBEsol's optical permittivity. A layer's offset is null where it lacks a fifth or more of the bulk's anions. A contact is a pair within 1.2 times the sum of its covalent radii, and isn't a bond where anions lie between two metals.", "known_errors": "These ideal interfaces miss our marks against measured ones, which are rough, oxidised and full of defects. Our 52 barriers with HSE06's edges are a mean of 0.6 eV (28%) off, counting three that we couldn't calculate as wholly wrong, and their changes between electrodes 0.47 eV (94%), with 71% of signs right. In GaN the Fermi level always came out too near the valence band, by up to 1.2 eV. In our own tests, HSE06 in the whole stack differed from its edges alone by a mean of 0.15 eV, and by up to 0.7 (25%). An electrode twice as thick moved two stacks' barriers by up to 0.07 eV (3%), and Quantum ESPRESSO matched VASP's PBEsol barriers to a mean of 0.01 eV (under 1%). The barriers' changes on switching also miss our mark. Eight are a mean of 0.7 eV (130%) from measured ones, which is worse than guessing no change. SrRuO₃'s screening length on BaTiO₃ is 2.1 and 3.4 times two measured ones. An electrode twice as thick moved two stacks' changes by 0.05 eV (14 and 10%). Faces of nearly the same energy can have very different barriers, and the search can miss a lower one. Between HfO₂, Hf₀.₅Zr₀.₅O₂ and ZrO₂ on one electrode, beyond the usual shift between those films, 30% of the barriers differed by over 0.25 eV (14% of their mean), and the worst by 2.5 eV, which can reverse the change on switching. So such a difference may come from the face that was found, and not from the film or electrode.", "numerical_checks": "The relaxation took 4 DFT points, and left a largest force of 0.023 eV/Å. A single point with spin ended with no moment over 0.05 µB. A finer k-mesh moves PBEsol's barriers by up to 0.012 eV (0.3% of its gap), and the voltage across the film from 1.866 to 1.884 V (by 1%).", "the_film's_bulk": {"lattice": "stress-free", "atoms_in_its_cell": 4, "that_cell's_r²SCAN+rVV10_edges_A": [3.101, 3.101, 4.968], "angles_deg": [90.0, 90.0, 120.0], "gaps_eV": {"r²SCAN+rVV10": 4.93, "PBEsol": 4.22, "LDA": 4.32, "RPBE": 4.34, "TASK": 6.01, "HSE06": 5.67}, "the_polar_phase's_r²SCAN+rVV10_polarisation_across_the_film_uC_per_cm2": 135.2, "its_PBEsol_optical_permittivity": 4.7}, "the_electrodes": {"crystal": "AlB₂-type TiB₂", "face": "Ti-ended TiB₂(0001)", "r²SCAN+rVV10_bulk_a_b_c_A": [3.023, 3.023, 3.215], "principal_strains_to_fit_the_film_percent": [2.6, 2.6], "atomic_planes": 7, "atoms_in_its_first_plane": {"Ti": 1}}, "on_switching": {"about": "The downward state is the upward one inverted. Each polarity has its own lowest interfaces, so these include any change in their bonding or registry, which a real electrode may not follow. The effective screening length is ε₀ times the barrier's change over the displacement field's, and is negative where that bonding outweighs the imperfect screening.", "either_electrode": {"electron_barrier_with_the_polarisation_pointing_away_less_towards_it_eV": {"r²SCAN+rVV10": -1.95, "PBEsol": -1.87, "LDA": -1.84, "RPBE": -1.87, "TASK": -2.06, "the_methods_agree_in_sign": "yes", "PBEsol_on_a_finer_k-mesh": -1.88}, "r²SCAN+rVV10_effective_screening_length_A": -0.06}}, "polarised_upwards": {"outcome": "It stays polar, with 104% of the bulk's polarisation across its middle.", "between_the_outermost_cation_planes_A": 17.47, "barriers_at_the_bottom_and_top_eV": {"HSE06's edges on r²SCAN+rVV10's line-up": {"for_electrons": [0.8, 2.75], "for_holes": [4.92, 2.97]}, "r²SCAN+rVV10": {"for_electrons": [0.71, 2.66], "for_holes": [4.27, 2.32]}, "PBEsol": {"for_electrons": [0.37, 2.24], "for_holes": [3.9, 2.03]}, "LDA": {"for_electrons": [0.49, 2.33], "for_holes": [3.88, 2.04]}, "RPBE": {"for_electrons": [0.45, 2.31], "for_holes": [3.94, 2.08]}, "TASK": {"for_electrons": [1.36, 3.42], "for_holes": [4.7, 2.64]}, "PBEsol_on_a_finer_k-mesh": {"for_electrons": [0.37, 2.25], "for_holes": [3.9, 2.02]}}, "upward_field_in_the_film_MV_per_cm": {"r²SCAN+rVV10": 11.2, "PBEsol": 10.7, "LDA": 10.6, "RPBE": 10.7, "TASK": 11.8}, "r²SCAN+rVV10_in_the_middle": {"upward_polarisation_of_its_structure_at_no_field_uC_per_cm2": 140.0, "upward_displacement_field_uC_per_cm2": 144.7, "strain_across_the_film_percent": 0.4}, "r²SCAN+rVV10_cation_planes_from_the_bottom": {"height_A": [0.0, 2.49, 4.98, 7.48, 9.97, 12.46, 14.96, 17.47], "cations'_offset_above_their_layer's_anions_A": [0.64, 0.61, 0.62, 0.61, 0.61, 0.61, 0.62, 0.64], "that_offset_in_the_bulk_A": [0.59, 0.59, 0.59, 0.59, 0.59, 0.59, 0.59, 0.59], "states_at_the_Fermi_level_per_eV_and_cation": [0.006, 0.00028, 5.6e-05, 6.2e-06, 2e-05, 0.00018, 0.0019, 0.005], "cations'_mean_Bader_charge_e": [2.38, 2.4, 2.4, 2.4, 2.4, 2.4, 2.4, 1.5]}, "r²SCAN+rVV10_interfaces": {"bottom": {"outermost_cations_to_the_electrode's_first_plane_A": 2.27, "that_plane's_buckling_A": 0.0, "outermost_non-metals'_heights_beyond_those_cations_A": {"N": [0.64]}, "contacts_from_the_film_to_the_electrode": [{"pair": "N–Ti", "per_nm2": 36.0, "shortest_and_mean_A": [2.41, 2.42]}, {"pair": "Al–Ti", "per_nm2": 36.0, "shortest_and_mean_A": [2.88, 2.89]}], "Bader_charge_of_the_electrode's_nearer_half_e_per_nm2": 6.7, "outermost_non-metals'_mean_Bader_charges_e": {"N": -2.35}, "search": "PET-MAD relaxed 192 structures, and DFT tried 2. In J/m² over the chosen one they had 0.00, 0.17 in r²SCAN+rVV10, roughly, and 0.00, 0.04 on PET-MAD."}, "top": {"outermost_cations_to_the_electrode's_first_plane_A": 2.26, "that_plane's_buckling_A": 0.0, "outermost_non-metals'_heights_beyond_those_cations_A": {"N": [-0.64]}, "contacts_from_the_film_to_the_electrode": [{"pair": "Al–Ti", "per_nm2": 36.0, "shortest_and_mean_A": [2.88, 2.88]}], "Bader_charge_of_the_electrode's_nearer_half_e_per_nm2": 3.96, "outermost_non-metals'_mean_Bader_charges_e": {"N": -2.42}, "search": "Of 192 structures relaxed on PET-MAD, no other was distinct and low enough to try in DFT."}}, "r²SCAN+rVV10_structure": {"formula": "Al8N8Ti4B6", "cell_A": [[3.101, 0.0, 0.0], [-1.55, 2.685, 0.0], [1.531, 0.897, 31.408]], "atoms_x_y_z_A": "Ti 0.01 1.79 -5.35; B 0.01 0.00 -3.78; B 1.56 0.90 -3.78; Ti 0.01 1.80 -2.27; N 1.55 0.90 -0.64; Al 0.00 0.01 0.00; N 3.10 0.00 1.88; Al 1.55 0.90 2.49; N 1.55 0.90 4.37; Al 3.10 0.00 4.98; N 3.10 0.00 6.86; Al 1.55 0.90 7.48; N 1.55 0.90 9.36; Al 3.10 0.00 9.97; N 3.10 0.00 11.85; Al 1.55 0.90 12.46; N 1.55 0.90 14.34; Al 3.10 0.00 14.96; N 3.10 0.00 16.84; Al 1.55 0.90 17.47; Ti 3.09 0.00 19.74; B -0.01 1.79 21.25; B 1.54 0.90 21.26; Ti 3.09 0.00 22.87; B 1.54 0.90 24.45; B -0.01 1.79 24.46"}}, "run_times": ["r²SCAN+rVV10 relaxation of the film's bulk crystal in VASP (4 atoms): 126 s on 32 vCPUs (AMD EPYC).", "r²SCAN+rVV10, PBEsol, LDA, RPBE, TASK band edges of the film's bulk crystal in VASP (4 atoms): 22 s on 32 vCPUs (AMD EPYC).", "HSE06 band edges of the film's bulk crystal in VASP (4 atoms): 49 s on 32 vCPUs (AMD EPYC).", "r²SCAN+rVV10 Berry phases and PBEsol optical permittivity of the film's bulk crystal in VASP (4 atoms): 206 s on 32 vCPUs (Intel Xeon).", "r²SCAN+rVV10 relaxation of an electrode's bulk crystal in VASP (3 atoms): 195 s on 16 vCPUs (AMD EPYC).", "search for an interface's structure with the learned potential PET-MAD, 2 runs (18 atoms): 76 to 91 s each on 32 vCPUs (AMD EPYC, Intel Xeon).", "first relaxation of a capacitor with the learned potential PET-MAD, 3 runs (22 to 26 atoms): 11 to 15 s each on 8 vCPUs (AMD EPYC, Intel Xeon).", "r²SCAN+rVV10 relaxation of a capacitor in VASP, with steps from PET-MAD, 3 runs (22 to 26 atoms): 216 to 298 s each on 32 vCPUs (AMD EPYC).", "r²SCAN+rVV10 single point of a capacitor in VASP, with Bader charges by critic2 (26 atoms): 100 s on 32 vCPUs (AMD EPYC).", "PBEsol, LDA, RPBE single points of a capacitor in VASP (26 atoms): 86 s on 32 vCPUs (AMD EPYC).", "PBEsol single point of a capacitor in VASP (26 atoms): 111 s on 32 vCPUs (AMD EPYC).", "r²SCAN+rVV10 single point of a capacitor with spin in VASP (26 atoms): 244 s on 32 vCPUs (AMD EPYC).", "TASK single point of a capacitor in VASP (26 atoms): 129 s on 32 vCPUs (AMD EPYC).", "r²SCAN+rVV10 band edges and Berry phase of a crystal that repeats the film's middle in VASP (4 atoms): 48 s on 32 vCPUs (AMD EPYC)."]}